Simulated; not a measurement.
{"material": "amorphous SiO₂/largely crystalline HfO₂ with an oxide layer of 75% Ta and 25% Li", "family": "dipole layers between amorphous silica and largely crystalline hafnia", "design": {"dopant": "Li", "codopant": "Ta", "share": 75}, "added_cations_1e14_per_cm2": {"Li": 1.81, "Ta": 5.44}, "method": "Learned potentials made this structure. NEP89 quenched the two films, and PET-MAD relaxed them, and then, with every mass set to 25 u, melted the middle of the stack at 5000 K, held it at 3200 K for 4.5 ps, cooled it to 1400 K in 9 ps and then to 100 K, and relaxed it. r²SCAN at 500 eV (PAW, Γ point, dipole correction) then relaxed it for up to 12 steps, towards 0.12 eV/Å. Atoms tagged 0 stayed where the potentials put them, and those tagged 2 moved as one body. The undoped stacks' and crystalline oxides' values were calculated beforehand in the DFT code, with the same PAW files. A threshold shift is the vacuum step of a blank, which is the same stack with a layer of HfO₂, less this stack's.", "check_against_measurements": "This method missed its check: for six elements, differences between mean shifts were 0.32 V off, where 0.25 was allowed and predicting no change gives 0.44. That supports a large change's direction, and not its size. The other quantities are unchecked. No measured shift was compared for Li.", "limits": "There is no silicon channel, gate metal or fixed charge, and the layer was put at the interface by hand. The potentials have no explicit long-range electrostatics. PET-MAD's energies favour large dipoles more than r²SCAN's do, so it probably exaggerates differences between layers. The slab's free faces can set its gap. The melt's height is fixed by an assumed volume for each oxide, which the added thickness mostly repeats.", "note": "This is one small glass. Its step scatters from glass to glass by 0.6 to 1.2 V, depending on the layer, so only the mean of many is a prediction. A state's shares are as the DFT code divides it among the atoms, and another division would give other shares.", "zero_of_the_shifts": "The blank only adds HfO₂ to HfO₂, which should shift nothing, yet its vacuum step lies 0.26 ± 0.05 V from that of the stack with no layer, for an unknown cause. So the zero of these shifts is unsure by about that much, and those from the blank were mostly more negative than the measured ones.", "threshold_shift_of_all_cells_V": {"mean": -0.517, "standard_error": 0.08, "cells": 126, "mean_from_the_stack_with_no_layer": -0.257}, "r2SCAN": {"vacuum_step_hafnia_less_silica_eV": -1.561, "slab_gap_eV": 3.82, "highest_filled_state_shares": {"Si": 0.0, "O": 0.95, "Hf": 0.04, "Ta": 0.01, "Li": 0.0}, "lowest_empty_state_shares": {"Si": 0.0, "O": 0.34, "Hf": 0.11, "Ta": 0.54, "Li": 0.0}, "threshold_shift_V": -0.133, "largest_force_left_eV_per_angstrom": 0.1, "dopants": {"Li": {"effective_coordination_number": 3.36, "oxygen_bond_angstrom": 2.017, "share_of_its_oxygens_on_Si": 0.14, "share_of_its_oxygens_on_Hf": 1.0}, "Ta": {"effective_coordination_number": 4.96, "oxygen_bond_angstrom": 1.938, "share_of_its_oxygens_on_Si": 0.11, "share_of_its_oxygens_on_Hf": 0.82}}, "Si_O_Si_bridges": 45, "oxygens_on_one_Si": 6, "O_O_bonds": 0}, "structure_from_the_learned_potentials": {"cell_angstrom": [10.5, 10.5, 29.0], "elements": "Si O O O O O Si O O O O O Si Si O Si O O O Si O O O Si O Si Si Si O O Si Si O Si Si Si O O O Si Si O Si O O Si O O O O O Si O Si O O O O Si O Si O Si O O O O O O O O O O O O O O O Hf Hf O O O O O Hf Hf Hf Hf O O O O O O O Hf O Hf Hf O Hf O Hf Hf O O O O O Hf O O O O O O Hf O O O Hf O O Hf Hf O Hf O O Hf O Hf Hf O Hf O O O O O O Hf Hf O O Ta Li Ta O O O Li Ta O O O O Ta Ta O O O O O O O Ta", "tags": "110111110011111110000100100001110110001000001000001010101010001011100111111222121221212111212211212222212221112112122112121111122212212211122211111111111111111111111111", "positions_angstrom": [[9.589, 1.239, 11.486], [1.574, 3.478, 11.66], [5.498, 1.942, 7.689], [5.362, 7.232, 11.616], [8.256, 2.093, 11.854], [3.549, 7.836, 9.859], [2.476, 6.765, 9.323], [10.42, 4.661, 15.112], [8.62, 5.064, 6.589], [3.021, 6.167, 7.895], [2.901, 1.135, 11.983], [10.162, 5.124, 10.925], [4.926, 8.346, 10.503], [7.008, 1.895, 12.882], [6.381, 5.947, 13.797], [8.922, 8.736, 11.898], [7.654, 5.807, 11.55], [2.45, 4.68, 5.686], [6.457, 4.384, 7.918], [3.416, 8.642, 6.15], [3.221, 0.674, 7.329], [8.394, 5.89, 9.052], [1.993, 8.897, 6.946], [6.089, 3.212, 6.866], [2.775, 1.901, 16.79], [8.752, 9.887, 7.211], [2.376, 6.126, 6.38], [6.188, 8.374, 7.701], [5.011, 3.895, 5.863], [4.087, 1.522, 9.794], [1.179, 5.042, 11.542], [4.331, 0.882, 11.281], [9.232, 0.253, 5.912], [8.917, 6.073, 10.559], [6.349, 4.503, 14.668], [0.744, 7.982, 7.472], [3.233, 3.182, 7.682], [9.786, 8.64, 7.384], [1.082, 7.552, 8.999], [7.53, 5.58, 7.705], [8.826, 3.444, 6.49], [0.48, 1.343, 7.529], [0.002, 1.269, 5.969], [3.533, 9.895, 5.12], [2.205, 5.643, 10.429], [3.462, 3.5, 6.082], [7.404, 2.807, 6.019], [4.726, 8.61, 7.083], [8.807, 0.345, 8.53], [3.287, 2.171, 5.175], [7.488, 8.235, 12.559], [3.953, 1.818, 8.23], [8.618, 2.306, 16.041], [2.821, 0.724, 5.722], [0.297, 1.37, 12.574], [9.991, 2.781, 5.562], [5.579, 1.563, 12.126], [9.069, 2.975, 8.032], [6.693, 6.774, 12.43], [6.768, 6.92, 7.283], [9.789, 1.638, 8.589], [0.836, 6.633, 6.542], [1.763, 2.155, 12.575], [7.237, 9.408, 7.037], [4.693, 9.808, 11.16], [10.236, 1.799, 10.112], [9.034, 10.213, 11.26], [3.229, 7.18, 5.469], [1.272, 0.677, 5.208], [9.389, 7.624, 10.85], [6.835, 3.278, 13.688], [6.065, 8.478, 9.327], [5.667, 1.758, 15.921], [8.805, 5.392, 20.122], [7.566, 0.016, 17.423], [10.036, 5.381, 23.831], [1.978, 5.387, 23.87], [7.546, 3.639, 22.062], [0.744, 10.478, 20.111], [0.83, 0.132, 23.451], [5.129, 8.166, 15.738], [10.073, 3.631, 21.874], [1.98, 8.881, 23.871], [7.516, 0.612, 13.821], [4.78, 5.393, 23.812], [6.965, 2.046, 17.283], [3.411, 8.886, 22.336], [9.965, 3.584, 19.711], [1.233, 6.294, 14.877], [3.814, 8.827, 20.265], [4.782, 1.892, 23.814], [0.943, 8.594, 20.266], [10.072, 7.133, 21.874], [4.821, 7.138, 21.854], [0.972, 2.177, 20.052], [5.9, 3.72, 18.125], [8.664, 5.389, 22.358], [3.726, 0.204, 14.755], [8.663, 1.889, 22.358], [0.831, 7.134, 23.453], [7.549, 7.141, 22.063], [6.071, 0.141, 23.446], [4.78, 8.89, 23.81], [6.381, 8.803, 17.163], [0.832, 3.633, 23.453], [2.292, 0.133, 22.053], [4.82, 3.636, 21.858], [2.448, 0.367, 18.997], [3.868, 6.968, 18.146], [6.128, 5.447, 20.013], [6.073, 3.64, 23.445], [8.864, 1.713, 20.272], [6.276, 1.229, 19.213], [7.22, 5.391, 23.875], [3.783, 2.057, 20.033], [2.295, 3.636, 22.056], [10.036, 8.889, 23.83], [4.556, 0.034, 19.466], [6.532, 6.965, 17.961], [1.982, 1.882, 23.87], [2.206, 5.482, 16.494], [6.073, 7.141, 23.443], [10.459, 7.639, 15.626], [1.086, 7.355, 18.103], [5.103, 7.251, 19.732], [7.374, 5.172, 18.388], [0.475, 3.17, 17.775], [3.412, 1.886, 22.339], [7.223, 1.892, 23.88], [7.545, 0.142, 22.064], [4.744, 3.913, 19.752], [7.22, 8.892, 23.876], [3.411, 5.388, 22.338], [8.005, 0.002, 19.433], [2.292, 7.136, 22.051], [8.663, 8.892, 22.357], [8.767, 8.871, 20.331], [4.596, 9.893, 17.483], [9.93, 10.296, 15.797], [4.819, 0.139, 21.857], [10.04, 1.883, 23.827], [10.071, 0.129, 21.871], [10.136, 7.169, 19.67], [3.868, 2.277, 15.224], [7.35, 4.659, 15.973], [2.312, 2.611, 14.004], [3.525, 9.227, 15.819], [8.792, 6.905, 16.297], [2.194, 2.268, 18.522], [2.736, 7.692, 14.929], [3.098, 3.955, 18.466], [9.723, 8.967, 13.312], [4.247, 6.343, 15.618], [8.634, 9.791, 14.616], [10.107, 10.424, 18.493], [7.728, 8.512, 15.558], [6.213, 9.105, 19.364], [0.834, 5.312, 19.573], [9.562, 3.844, 16.519], [0.112, 8.953, 17.077], [8.416, 3.325, 18.358], [4.784, 4.234, 15.06], [1.903, 9.483, 16.813], [1.3, 5.855, 12.933], [9.24, 5.495, 17.485], [3.584, 5.577, 20.201], [9.188, 8.039, 18.005], [2.317, 5.899, 18.329]]}, "structure_after_r2SCAN": {"cell_angstrom": [10.5, 10.5, 29.0], "elements": "Si O O O O O Si O O O O O Si Si O Si O O O Si O O O Si O Si Si Si O O Si Si O Si Si Si O O O Si Si O Si O O Si O O O O O Si O Si O O O O Si O Si O Si O O O O O O O O O O O O O O O Hf Hf O O O O O Hf Hf Hf Hf O O O O O O O Hf O Hf Hf O Hf O Hf Hf O O O O O Hf O O O O O O Hf O O O Hf O O Hf Hf O Hf O O Hf O Hf Hf O Hf O O O O O O Hf Hf O O Ta Li Ta O O O Li Ta O O O O Ta Ta O O O O O O O Ta", "tags": "110111110011111110000100100001110110001000001000001010101010001011100111111222121221212111212211212222212221112112122112121111122212212211122211111111111111111111111111", "positions_angstrom": [[9.515, 1.251, 11.474], [1.521, 3.478, 11.6], [5.498, 1.942, 7.689], [5.363, 7.296, 11.613], [8.175, 2.093, 11.834], [3.544, 7.832, 9.844], [2.467, 6.762, 9.322], [10.081, 4.758, 15.052], [8.62, 5.064, 6.589], [3.021, 6.167, 7.895], [2.827, 1.16, 11.961], [10.127, 5.123, 10.887], [4.903, 8.379, 10.485], [6.926, 1.897, 12.863], [6.282, 5.968, 13.769], [8.945, 8.743, 11.868], [7.64, 5.842, 11.563], [2.45, 4.68, 5.686], [6.457, 4.384, 7.918], [3.416, 8.642, 6.15], [3.221, 0.674, 7.329], [8.366, 5.891, 9.054], [1.993, 8.897, 6.946], [6.089, 3.212, 6.866], [2.599, 1.974, 16.778], [8.752, 9.887, 7.211], [2.376, 6.126, 6.38], [6.188, 8.374, 7.701], [5.011, 3.895, 5.863], [4.06, 1.535, 9.791], [1.132, 5.043, 11.524], [4.263, 0.898, 11.277], [9.232, 0.253, 5.912], [8.891, 6.08, 10.551], [6.193, 4.501, 14.599], [0.744, 7.982, 7.472], [3.233, 3.182, 7.682], [9.786, 8.64, 7.384], [1.076, 7.552, 8.998], [7.53, 5.58, 7.705], [8.826, 3.444, 6.49], [0.48, 1.343, 7.529], [0.002, 1.269, 5.969], [3.533, 9.895, 5.12], [2.187, 5.662, 10.447], [3.462, 3.5, 6.082], [7.404, 2.807, 6.019], [4.726, 8.61, 7.083], [8.807, 0.345, 8.53], [3.287, 2.171, 5.175], [7.515, 8.247, 12.606], [3.953, 1.818, 8.23], [8.358, 2.329, 16.036], [2.821, 0.724, 5.722], [0.216, 1.378, 12.561], [9.991, 2.781, 5.562], [5.498, 1.579, 12.119], [9.069, 2.975, 8.032], [6.67, 6.802, 12.43], [6.768, 6.92, 7.283], [9.789, 1.638, 8.589], [0.836, 6.633, 6.542], [1.67, 2.166, 12.533], [7.237, 9.408, 7.037], [4.624, 9.825, 11.148], [10.196, 1.811, 10.118], [8.976, 10.222, 11.235], [3.229, 7.18, 5.469], [1.272, 0.677, 5.208], [9.362, 7.634, 10.806], [6.751, 3.298, 13.64], [6.054, 8.505, 9.325], [5.481, 1.792, 15.819], [8.455, 5.451, 20.094], [7.252, 0.061, 17.428], [9.679, 5.438, 23.778], [1.622, 5.443, 23.817], [7.19, 3.695, 22.009], [0.409, 10.556, 20.071], [0.474, 0.188, 23.398], [4.856, 8.212, 15.671], [9.716, 3.687, 21.821], [1.623, 8.937, 23.817], [7.404, 0.586, 13.771], [4.424, 5.449, 23.759], [6.695, 2.082, 17.254], [3.054, 8.942, 22.283], [9.651, 3.657, 19.652], [0.938, 6.362, 14.842], [3.465, 8.886, 20.212], [4.425, 1.949, 23.761], [0.59, 8.671, 20.226], [9.716, 7.189, 21.821], [4.465, 7.194, 21.8], [0.638, 2.249, 20.008], [5.584, 3.76, 18.086], [8.307, 5.445, 22.305], [3.479, 0.251, 14.716], [8.307, 1.945, 22.305], [0.474, 7.19, 23.4], [7.192, 7.197, 22.01], [5.715, 0.197, 23.393], [4.424, 8.946, 23.757], [6.102, 8.835, 17.11], [0.476, 3.689, 23.4], [1.936, 0.189, 21.999], [4.464, 3.692, 21.804], [2.097, 0.43, 18.936], [3.525, 7.052, 18.102], [5.77, 5.497, 19.99], [5.717, 3.696, 23.392], [8.521, 1.759, 20.217], [5.915, 1.278, 19.185], [6.864, 5.447, 23.822], [3.428, 2.115, 19.977], [1.939, 3.692, 22.002], [9.679, 8.945, 23.777], [4.196, 0.089, 19.396], [6.218, 7.012, 17.936], [1.626, 1.938, 23.817], [1.86, 5.544, 16.45], [5.717, 7.197, 23.389], [10.149, 7.71, 15.596], [0.758, 7.422, 18.076], [4.757, 7.315, 19.688], [7.042, 5.223, 18.4], [0.166, 3.234, 17.714], [3.056, 1.942, 22.285], [6.867, 1.948, 23.827], [7.188, 0.198, 22.011], [4.402, 3.958, 19.694], [6.864, 8.948, 23.823], [3.055, 5.444, 22.285], [7.637, 0.051, 19.428], [1.936, 7.192, 21.998], [8.306, 8.948, 22.304], [8.409, 8.906, 20.28], [4.3, 9.935, 17.418], [9.61, 10.324, 15.737], [4.463, 0.195, 21.804], [9.684, 1.939, 23.774], [9.715, 0.185, 21.818], [9.799, 7.234, 19.624], [3.67, 2.305, 15.195], [7.141, 4.654, 15.939], [2.15, 2.656, 13.972], [3.246, 9.269, 15.767], [8.537, 6.99, 16.351], [1.848, 2.338, 18.449], [2.456, 7.74, 14.862], [2.758, 4.024, 18.432], [9.75, 8.955, 13.266], [4.088, 6.448, 15.238], [8.448, 9.672, 14.501], [9.808, 10.483, 18.437], [7.456, 8.515, 15.522], [5.861, 9.15, 19.321], [0.492, 5.374, 19.534], [9.207, 3.935, 16.448], [-0.18, 9.037, 17.059], [8.096, 3.388, 18.318], [4.618, 4.266, 14.932], [1.622, 9.519, 16.763], [1.186, 5.828, 12.931], [8.931, 5.554, 17.502], [3.236, 5.641, 20.145], [8.871, 8.116, 17.955], [1.991, 5.965, 18.282]]}, "run_times": ["melt and quench of 2 cells with the learned potential PET-MAD, 64 runs (168 atoms): 2,199 to 11,601 s each on 4 vCPUs (AMD EPYC, Intel Xeon).", "r²SCAN relaxation, 127 runs (168 atoms): 124 to 690 s each on 16 vCPUs (AMD EPYC, Intel Xeon).", "HSE06 single point, 4 runs (168 atoms): 436 to 1,161 s each on 16 vCPUs (AMD EPYC, Intel Xeon)."]}